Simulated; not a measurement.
{"formula": "Ti3VFe8", "space_group": "R3m", "property": "orbital make-up of the electronic states", "method": {"name": "r²SCAN, with Löwdin's projections of the states", "program": "our DFT code", "known_error": "In our tests on 61 crystals, our DFT code and VASP agreed within 0.05 eV on a centre and 1 point on a share nine times in ten, but another choice of orbitals often changes a share by 10 to 60% of itself, and typically moves a centre by 0.1 eV, or by 0.3 for an early metal's d and 0.7 for a metal's p."}, "notes": ["Our DFT code projects the states on free atoms' orbitals, made orthogonal by Löwdin's method, and our own script averages over energy, so counts and shares are approximate.", "A shell's centre is the mean energy of the middle 80% of its filled states, over all its element's atoms, and its marks are the means around their 10% and 90% points. Its count includes its share of the bonds, so a formally empty shell has one too.", "Energies are from the Fermi level, and states are counted down to −12 eV, or −17 for Ti 3d and V 3d. A shell may have gaps between its marks, so its centre is a mean and needn't be a level. Weight in a distant band can pull a mark far out, and the centre too.", "Densities of states are of both spins, and are converged to about 5%, except beside narrow peaks and in dips. Those at the Fermi level are averaged over about 0.1 eV, so beside a steep edge they take in its tail.", "The rest of the states lies in shells that aren't named, such as most elements' outer s, or in no orbital, as between the atoms. Most metals' empty p shells aren't projected on, so their neighbours' counts and shares take in part of that weight.", "The remaining notes are on the crystal's structure and ground state.", "r²SCAN puts the magnetic metals Cr, Fe and Co too low in energy beside many of their compounds, so one that has been made can seem unstable, most of all where that element is among its competing phases.", "r²SCAN can give a metal moments that are too large, or that the real one lacks, and can choose the wrong order."], "values": {"filled_shells": {"Ti 3d": {"electrons_per_atom": 2.9, "centre_eV": -2.11, "lower_mark_eV": -4.2, "upper_mark_eV": -0.6}, "V 3d": {"electrons_per_atom": 3.8, "centre_eV": -2.19, "lower_mark_eV": -4.0, "upper_mark_eV": -0.5}, "Fe 3d": {"electrons_per_atom": 6.8, "centre_eV": -2.71, "lower_mark_eV": -4.5, "upper_mark_eV": -1.1}}, "states_at_the_fermi_level_per_eV_per_atom": 0.95, "mean_states_per_eV_per_atom_in_ranges_from_the_fermi_level": {"−1.5 to 0 eV": 0.91, "−0.3 to 0 eV": 0.74, "0 to 0.3 eV": 0.95, "0 to 1.5 eV": 1.2}, "shares_at_the_fermi_level_percent": {"Fe 3d": 43, "Ti 3d": 27, "V 3d": 14, "the rest": 16}, "states_at_the_fermi_level_per_eV_per_atom_of_its_element": {"Ti 3d": 1.02, "V 3d": 1.62, "Fe 3d": 0.62}}, "structure": {"cell": {"a": 4.812, "c": 23.537}, "sites": [["Ti", "3a", 0, 0, 0], ["Ti", "3a", 0, 0, 0.1253], ["Ti", "3a", 0, 0, 0.501], ["V", "3a", 0, 0, 0.6258], ["Fe", "3a", 0, 0, 0.3129], ["Fe", "3a", 0, 0, 0.8134], ["Fe", "9b", 0.1664, 0.8336, 0.3961], ["Fe", "9b", 0.167, 0.833, 0.8969]], "relaxed_in": "r²SCAN", "starting_structure": "a guess, made by putting other elements into a structure that a learned potential had relaxed, and scaling its cell"}, "ground_state": {"method": "r²SCAN", "program": "our DFT code", "energy_above_hull_meV_per_atom": 47, "magnetic_order": "ferrimagnetic"}, "notes_on_the_results": {"notes": ["Within 1.5 eV of the Fermi level the density of states, per eV and atom and averaged over about 0.1 eV, is highest (2.15) at the lower end of that range. Within 1.5 eV of the Fermi level it is lowest (0.42) at −0.55 eV."]}, "run_times": {"this_property": ["Our DFT code, r²SCAN single point with density of states (12 atoms, 9×9×9 k-mesh, 16×16×16 k-mesh for the density of states, spin-polarised): 3.1 min on 16 vCPUs (AMD EPYC)."]}}